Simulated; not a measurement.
{"formula": "YMg3Pt2", "space_group": "C2/m", "property": "orbital make-up of the electronic states", "method": {"name": "r²SCAN, with Löwdin's projections of the states", "program": "our DFT code", "known_error": "In our tests on 61 crystals, our DFT code and VASP agreed within 0.05 eV on a centre and 1 point on a share nine times in ten, but another choice of orbitals often changes a share by 10 to 60% of itself, and typically moves a centre by 0.1 eV, or by 0.3 for an early metal's d and 0.7 for a metal's p."}, "notes": ["Our DFT code projects the states on free atoms' orbitals, made orthogonal by Löwdin's method, and our own script averages over energy, so counts and shares are approximate.", "A shell's centre is the mean energy of the middle 80% of its filled states, over all its element's atoms, and its marks are the means around their 10% and 90% points. Its count includes its share of the bonds, so a formally empty shell has one too.", "Energies are from the Fermi level, and states are counted down to −12 eV, or −17 for Y 4d. A shell may have gaps between its marks, so its centre is a mean and needn't be a level. Weight in a distant band can pull a mark far out, and the centre too.", "Densities of states are of both spins, and are converged to about 5%, except beside narrow peaks and in dips. Those at the Fermi level are averaged over about 0.1 eV, so beside a steep edge they take in its tail.", "The d shell of Y is wide enough to take in part of the neighbours' states, so its weight in the filled states and at the Fermi level can be too high.", "These states are calculated without spin–orbit coupling, which would split Pt 5d."], "caution": "Some of these results are doubtful; see the notes after them.", "values": {"filled_shells": {"Y 4d": {"electrons_per_atom": 2.2, "centre_eV": -2.73, "lower_mark_eV": -4.9, "upper_mark_eV": -0.3}, "Pt 5d": {"electrons_per_atom": 9.3, "centre_eV": -3.46, "lower_mark_eV": -4.4, "upper_mark_eV": -2.5}}, "states_at_the_fermi_level_per_eV_per_atom": 0.44, "mean_states_per_eV_per_atom_in_ranges_from_the_fermi_level": {"−1.5 to 0 eV": 0.35, "−0.3 to 0 eV": 0.41, "0 to 0.3 eV": 0.44, "0 to 1.5 eV": 0.49}, "shares_at_the_fermi_level_percent": {"Y 4d": 28, "Pt 5d": 10, "the rest": 61}, "states_at_the_fermi_level_per_eV_per_atom_of_its_element": {"Y 4d": 0.74, "Pt 5d": 0.14}}, "structure": {"cell": {"a": 16.174, "b": 4.006, "c": 8.902, "beta": 121.09}, "sites": [["Y", "4i", 0.1288, 0, 0.1504], ["Mg", "4i", 0.0269, 0, 0.6831], ["Mg", "4i", 0.3226, 0, 0.1076], ["Mg", "4i", 0.349, 0, 0.5098], ["Pt", "4i", 0.2132, 0, 0.7318], ["Pt", "4i", 0.4987, 0, 0.1526]], "relaxed_in": "r²SCAN", "starting_structure": "a calculated one from the Alexandria database"}, "ground_state": {"method": "r²SCAN", "program": "our DFT code", "energy_above_hull_meV_per_atom": 74, "magnetic_order": "none"}, "notes_on_the_results": {"notes": ["Within 1.5 eV of the Fermi level the density of states, per eV and atom and averaged over about 0.1 eV, is highest (0.61) at +0.85 eV. Within 1.5 eV of the Fermi level it is lowest (0.30) at −0.90 eV.", "The rest of the states lies in shells that aren't named, such as most elements' outer s, or in no orbital, as between the atoms. At the Fermi level it is so large that the named shells are a poor description. Most metals' empty p shells aren't projected on, so their neighbours' counts and shares take in part of that weight.", "The remaining notes are on the crystal's structure and ground state.", "Another structure of this formula, one built by analogy with a form of Tm₃YPt₂, in space group Pmc2_1, lies 72 meV per atom below the crystal."]}, "run_times": {"this_property": ["Our DFT code, r²SCAN single point with density of states (12 atoms, 10×10×10 k-mesh, 18×18×18 k-mesh for the density of states): 8.1 min on 16 vCPUs (Intel Xeon)."]}}